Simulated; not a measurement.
{"formula": "Ti4TaNb2", "space_group": "P-1", "property": "magnetic ground state among collinear orders", "method": {"name": "r²SCAN", "program": "dft", "known_error": "On metals with no moment on V to Ni or in an f shell in our tests, it told rightly whether a magnet has a net moment or is an antiferromagnet in 4 of 7, gave moments to 7 of 18 that have no magnetic order, and made weak magnets' moments several times too large. Its competing phases and elements may have used any of our builds. Put on one zero, their energies agreed within 0.13 meV per atom in nine of ten, but about one magnetic run in fifty ended in another state."}, "notes": ["The values leave out spin–orbit coupling."], "structure": {"cell": {"a": 2.864, "b": 7.068, "c": 7.088, "alpha": 118.54, "beta": 94.49, "gamma": 98.36}, "sites": [["Ti", "2i", 0.3346, 0.7119, 0.1488], ["Ti", "2i", 0.3388, 0.5801, 0.7117], ["Ta", "1a", 0, 0, 0], ["Nb", "2i", 0.1069, 0.8587, 0.5676]], "relaxed_in": "r²SCAN", "starting_structure": "a calculated one from the Alexandria database"}, "values": {"magnetic_order": "none", "kind_of_order_is_decided_in_this_method": true, "net_moment_μB_per_formula_unit": 0.0}, "ground_state": {"method": "r²SCAN", "program": "dft", "energy_above_hull_meV_per_atom": 57}, "notes_on_the_results": {"notes": ["No lower state came from starting with parallel or opposed spins."]}}